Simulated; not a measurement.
{"formula": "KCa4(BO3)3", "space_group": "Ama2", "property": "point defect", "of": {"defect": "interstitial B"}, "method": {"name": "r²SCAN supercell at one k-point, searched from several starting structures in PBEsol, corrected for its size, and set against HSE06's band edges", "program": "VASP 6.6.1, with our DFT code for the band edges and the permittivity, and pydefect 0.10.1 for the correction"}, "notes": ["Charges from +3 to −3 were calculated, in a supercell of 102 atoms whose images lie 10.6 Å apart. There, at one mean-value k-point, away from Γ, VASP relaxed 14 defect structures with PBEsol, and then, with r²SCAN, the best at each charge that the defect held. A relaxation stops, often at its first step in the second functional, once it is predicted to gain under 4 meV more in the first or 8 meV in the second, and that gain is counted. One that runs out of steps may have up to 50 meV left. The size correction (after Kumagai and Oba) uses a static permittivity of 9 to 25 by axis.", "Each charge's spin was chosen at a k-point that splits degenerate levels, and in PBEsol unless another came close there, so a higher one may be the true one. Only its likeliest places were calculated, so a lower one may have been missed. Only the nearest neighbours are listed, so longer bonds may be left out.", "The remaining notes are on the crystal's structure and ground state.", "The gap in r²SCAN is typically 20 to 30% too narrow, by our tests."], "caution": "Some of these results are doubtful; see the notes after them.", "structure": {"cell": {"a": 10.602, "b": 11.477, "c": 6.508}, "sites": [["K", "4b", 0.25, 0.0812, 0.0005], ["Ca", "4a", 0, 0, 0.469], ["Ca", "4b", 0.25, 0.3468, 0.2413], ["Ca", "8c", 0.0288, 0.2866, 0.6102], ["B", "4a", 0, 0, 0.8963], ["B", "4b", 0.25, 0.1211, 0.4438], ["B", "4b", 0.25, 0.3267, 0.8184], ["O", "4a", 0, 0, 0.1063], ["O", "4b", 0.25, 0.0342, 0.586], ["O", "4b", 0.25, 0.3523, 0.6134], ["O", "8c", 0.0264, 0.3983, 0.2909], ["O", "8c", 0.1376, 0.1657, 0.3636], ["O", "8c", 0.1379, 0.3087, 0.924]], "relaxed_in": "r²SCAN", "starting_structure": "a measured one from the Crystallography Open Database"}, "values": {"stable_charges": null, "transition_levels": null, "formation_energy_with_fermi_level_at_valence_band_top_eV": null, "formation_energy_with_fermi_level_in_mid_gap_eV": null}, "ground_state": {"method": "r²SCAN", "program": "our DFT code", "energy_above_hull_meV_per_atom": 0, "magnetic_order": "none"}, "notes_on_the_results": {"notes": ["The band edges are HSE06's, by our DFT code, 6.5 eV apart. Aligned by the mean electrostatic potential, HSE06's valence-band top lies 0.81 eV below r²SCAN's, and its conduction-band bottom 0.26 eV above r²SCAN's, whose gap is 5.42 eV with the supercell's settings. Unless it is said below, a deep level stays put while those edges move, so its depth changes by that edge's shift.", "The defect's levels aren't settled, since at a charge of −2 a run didn't finish or didn't settle.", "The study goes on without counting those runs of the defect, so none of the numbers below is settled. As the Fermi level rises through the gap, the defect's charge goes from +3 to 0, then −1, then −3. (+3/0) lies 3.57 eV above the valence-band top and 2.92 eV below the conduction-band bottom. It takes more than one electron at once (negative U), and there the charge +2 lies 0.04 eV higher and +1 lies 0.25 eV higher. (0/−1) lies 4.12 eV above the valence-band top and 2.37 eV below the conduction-band bottom. (−1/−3) lies 6.40 eV above the valence-band top and 0.08 eV below the conduction-band bottom. It takes more than one electron at once (negative U), and there the charge −2 lies 0.51 eV higher.", "At a charge of +3, it has 3 O at 1.38 Å, and 2 O atoms have moved 0.8 to 0.9 Å towards it. At a charge of 0, with one unpaired electron and 58% of the atoms' spin on two B and one O, it has 1 O at 1.30 Å. At a charge of −1, it has 1 O at 1.38 Å and 1 B at 1.64 Å. At a charge of −3, it has 2 O at 1.51 to 1.66 Å and 2 B at 1.64 to 1.71 Å, and one O atom has moved 0.8 Å away from it.", "Formation energy, not settled: 3.38 eV with the Fermi level in mid-gap (−6.35 eV at the valence-band top and 1.82 eV at the conduction-band bottom), under the conditions of growth that favour the defect most, with a chemical potential, counted from the element at 0 K, of −0.13 eV for B, in equilibrium with solid CaB₆ from the Materials Project, solid B₆O from the Materials Project and solid K₂B₄O₇ from the Materials Project. Under the conditions that favour it least, it costs 6.00 eV more. Where the energy is below zero, the defect would form until it had moved the Fermi level.", "At a charge of 0 the defect can capture a hole from the valence-band top, which frees 3.31 eV. Its luminescence isn't settled, since its levels aren't, so these numbers are only for information. The atoms then rearrange, by 18.1 amu^½ Å in mass-weighted distance, and give 1.20 eV to phonons, so the emission peaks at 2.11 eV. Of that relaxation, 0.44 eV is the correction for the cell's size, mostly for the ions' polarisation beyond it. The motion and its forces are only those within the cell. An atom moves by 1.5 Å or more, so that distance is too long if a like site lies nearer. By the forces that set off that motion, the phonons' mean energy is 128 meV, and so the Huang–Rhys factor is 9.4. That makes the band 0.92 eV wide at half its height in the cold, and 0.93 eV at 300 K. The two states' parabolas cross 0.92 eV up, which is the classical barrier to capture without light. Any error in HSE06's gap passes into these energies. This capture is at the level (+1/0), 3.31 eV above the valence-band top and 3.17 eV below the conduction-band bottom. That isn't among the levels above, since the state at a charge of +1 misses being stable by 0.25 eV where it comes nearest. In that state, it has 2 O at 1.37 to 1.46 Å, and one O atom has moved 1.0 Å off its site.", "At a charge of −2 at least one starting structure didn't settle, or rearranged the whole cell, and is left out. That near the conduction-band bottom, and at so high a charge, (−1/−3) may not lie in the gap at all, given the error of the correction for the cell's size."], "on_the_method": {"known_error": "This sort of defect wasn't checked systematically, but donors' levels deeper than 0.1 eV were 0.4 eV from measured ones on average, and anion vacancies' 0.6 eV; formation energies were 0.5 eV off for Schottky and Frenkel pairs, nearly all in halides, and a like calculation of neutral oxygen vacancies was 0.8 eV off."}}, "run_times": {"this_property": ["Our DFT code, r²SCAN single point (34 atoms, 24 k-points): 20 s on 4 vCPUs (AMD EPYC).", "Our DFT code, HSE06 single point with band energies (34 atoms, 18 k-points, bands at 3 k-points): 2.5 min on 16 vCPUs (AMD EPYC).", "Our DFT code, r²SCAN single point with band energies (34 atoms, 75 k-points, bands at 4 k-points): 12 s on 16 vCPUs (AMD EPYC).", "Our DFT code, r²SCAN DFPT Γ-point phonons, permittivity and Born charges with their ground state (34 atoms, 24 k-points, further k-points of its own for the field's response): 1.7 min on 16 vCPUs (AMD EPYC).", "pydefect, finite-size charge corrections, 20 runs: 2 to 3 s each on 4 vCPUs, summing to 46 s.", "Its runs, timed or not, include those on the perfect crystal, and any on an element, but not those behind its hull of competing phases."]}}